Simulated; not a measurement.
{"formula": "Fe4NiAl5", "space_group": "Pmmm", "property": "phonon-limited electrical resistivity", "method": {"name": "An attempt at harmonic phonons and their coupling to each spin's electrons by linear response in PBEsol, without spin–orbit coupling", "program": "dft", "known_error": "It leaves out magnons and disorder of the spins, and in our tests it gave 0.24 to 0.79 times the measured resistivities of seven magnets that are ordered at 300 K, and Fe's current a polarisation of 21%, against 77% measured in a film (arXiv:2412.20531)."}, "notes": ["It's in PBEsol since we don't run r²SCAN's linear response on magnets.", "The remaining notes are on the crystal's structure and ground state.", "r²SCAN puts the magnetic metals Cr, Fe and Co too low in energy beside many of their compounds, so one that has been made can seem unstable, most of all where that element is among its competing phases.", "r²SCAN can give a metal moments that are too large, or that the real one lacks, and can choose the wrong order."], "caution": "Some of these results are doubtful; see the notes after them.", "values": {"resistivity_300K_microohm_cm": null}, "structure": {"cell": {"a": 2.726, "b": 2.984, "c": 15.288}, "sites": [["Fe", "2q", 0, 0, 0.1947], ["Fe", "2q", 0, 0, 0.3983], ["Ni", "1a", 0, 0, 0], ["Al", "1h", 0.5, 0.5, 0.5], ["Al", "2t", 0.5, 0.5, 0.0939], ["Al", "2t", 0.5, 0.5, 0.2966]], "relaxed_in": "r²SCAN", "starting_structure": "a calculated one from the Alexandria database"}, "ground_state": {"method": "r²SCAN", "program": "dft", "energy_above_hull_meV_per_atom": 46, "magnetic_order": "antiferromagnetic"}, "notes_on_the_results": {"notes": ["No value is given. PBEsol loses or turns 88% of its moments, so the response would be of another state than the ground state's. Either state may be the real one.", "In PBEsol it has an imaginary harmonic phonon, of 28.5i meV at q = (0, 0.17, 0.5) in the reciprocal axes of the cell that is given, as folded into the magnetic cell's zone. In this magnetic order the crystal may distort, or be held by its atoms' own motion, or the functional may be wrong. In that phonon, Al has 79% of the atoms' mean square displacement and Fe 20%. That displacement is 77% along b and 23% along c. Of the mean square motion between Al and its nearest neighbours (Fe and Ni), 25% is along the bonds and the rest across them. The run stops at the first phonon past about 2.5i meV, so any that it hadn't reached may be more strongly imaginary.", "The run wasn't on the structure given, but on the one to which it relaxes again in PBEsol.", "The remaining notes are on the crystal's structure and ground state.", "The crystal's relaxation began in space group P4/mmm with 10 atoms in the primitive cell, and didn't keep that symmetry.", "Against the structure on which the magnetic orders were first compared, the lowest one's relaxation strains the crystal by up to 4.7%."]}, "run_times": {"this_property": ["PBEsol single point (20 atoms, 56 k-points, spin-polarised): 17 s on 4 vCPUs (Intel Xeon).", "PBEsol single point (20 atoms, 459 k-points, spin-polarised): 40 s on 16 vCPUs (Intel Xeon).", "PBEsol relaxation, 2 runs (20 atoms, 160 k-points, spin-polarised): 10 s (2 steps) and 42 s (10 steps) on 16 vCPUs (Intel Xeon).", "PBEsol DFPT electron–phonon coupling with its ground state and Boltzmann resistivity, stopped early after an imaginary phonon (20 atoms, 324 k-points, 12-point q-mesh, spin-polarised): 3.8 h on 60 vCPUs (Intel Xeon).", "Together these used 230 vCPU-hours."]}}